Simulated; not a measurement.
{"series": "Ions by the loss of OMe from SnMe₄₋ₙ(OMe)ₙ, in the gas", "what_changes": "the number of Me ligands that OMe replaces, n", "about": "These values are gathered from the members' own records, and the series may have further members that aren't given here. A pair of members is compared in the methods that have both. The methods disagree on it if two put it in opposite orders, each by more than any stated margin, and it's otherwise too close to tell if one is within that margin. Signs are counted likewise. A percentage is null where the mean size is within the margin. Agreement between methods doesn't show that they're right.", "quantities": [{"quantity": "the threshold at 0 K of dissociative attachment, with the electron on what is lost, in eV", "methods_and_checks": ["A threshold is the least energy that an electron has to bring for the parts at rest, with no barrier or resonance calculated, and a negative one means that the step gives out energy. Single points in PySCF, in a triple-zeta basis with diffuse functions (quadruple zeta for CCSD(T)), on ωB97X-D3(BJ) structures, with a shared spin–orbit shift and, unless the value is vertical, zero-point energy. A member may never have been made. Each ion has the lowest form that any start reached. Other isomers weren't searched for, and may lie lower. Thresholds of attachment aren't checked against measurements."], "members": [{"member": "e⁻ + SnMe3(OMe) → SnMe3 + OCH3⁻", "ωB97M-V": 2.01, "PBE0-D3(BJ)": 1.93, "r²SCAN-D4": 1.87, "B2GP-PLYP-D3(BJ)": 2.03, "CCSD(T)": 2.08}, {"member": "e⁻ + SnMe2(OMe)2 → SnMe2(OMe) + OCH3⁻", "ωB97M-V": 1.96, "PBE0-D3(BJ)": 1.86, "r²SCAN-D4": 1.79, "B2GP-PLYP-D3(BJ)": 1.98, "CCSD(T)": 2.06}, {"member": "e⁻ + SnMe(OMe)3 → SnMe(OMe)2 + OCH3⁻", "ωB97M-V": 1.8, "PBE0-D3(BJ)": 1.68, "r²SCAN-D4": 1.58, "B2GP-PLYP-D3(BJ)": 1.8}, {"member": "e⁻ + Sn(OMe)4 → Sn(OMe)3 + OCH3⁻", "ωB97M-V": 1.58, "PBE0-D3(BJ)": 1.46, "r²SCAN-D4": 1.34, "B2GP-PLYP-D3(BJ)": 1.61, "CCSD(T)": 1.73}], "agreement": {"margin": 0.05, "all methods": {"on_each_member's_sign": {"agree": 4, "disagree": 0}, "on_each_pair's_order": {"agree": 5, "disagree": 0, "too_close_to_tell": 1}}, "PBE0-D3(BJ) against ωB97M-V": {"on_each_member's_sign": {"agree": 4, "disagree": 0}, "on_each_pair's_order": {"agree": 5, "disagree": 0, "too_close_to_tell": 1}, "mean_difference": -0.105, "mean_absolute_difference_as_percent_of_the_mean_size": 5.7, "mean_absolute_difference_in_changes_between_members_as_percent_of_their_mean_size": 9.7}, "r²SCAN-D4 against ωB97M-V": {"on_each_member's_sign": {"agree": 4, "disagree": 0}, "on_each_pair's_order": {"agree": 5, "disagree": 0, "too_close_to_tell": 1}, "mean_difference": -0.192, "mean_absolute_difference_as_percent_of_the_mean_size": 10.5, "mean_absolute_difference_in_changes_between_members_as_percent_of_their_mean_size": 24.1}, "B2GP-PLYP-D3(BJ) against ωB97M-V": {"on_each_member's_sign": {"agree": 4, "disagree": 0}, "on_each_pair's_order": {"agree": 5, "disagree": 0, "too_close_to_tell": 1}, "mean_difference": 0.0175, "mean_absolute_difference_as_percent_of_the_mean_size": 1.0, "mean_absolute_difference_in_changes_between_members_as_percent_of_their_mean_size": 6.2}, "CCSD(T) against ωB97M-V": {"on_each_member's_sign": {"agree": 3, "disagree": 0}, "on_each_pair's_order": {"agree": 2, "disagree": 0, "too_close_to_tell": 1}, "mean_difference": 0.107, "mean_absolute_difference_as_percent_of_the_mean_size": 5.8, "mean_absolute_difference_in_changes_between_members_as_percent_of_their_mean_size": 18.6}}}, {"quantity": "the threshold at 0 K of dissociative ionisation, in eV", "methods_and_checks": ["A threshold is the least energy that an electron has to bring for the parts at rest, with no barrier or resonance calculated, and a negative one means that the step gives out energy. Single points in PySCF, in a triple-zeta basis with diffuse functions (quadruple zeta for CCSD(T)), on ωB97X-D3(BJ) structures, with a shared spin–orbit shift and, unless the value is vertical, zero-point energy. A member may never have been made. Each ion has the lowest form that any start reached. Other isomers weren't searched for, and may lie lower. The check that follows covers only the members that are marked as within it. On 16 measured thresholds of dissociative ionisation (of halomethanes, three hydrides and three carbonyls), ωB97M-V is off by a mean of 0.25 eV (2.1%), which passes the limit of 3% that was set beforehand, as do its trends."], "members": [{"member": "e⁻ + SnMe3(OMe) → SnMe3⁺ + OCH3 + 2 e⁻", "ωB97M-V": 9.77, "PBE0-D3(BJ)": 9.6, "r²SCAN-D4": 9.66, "B2GP-PLYP-D3(BJ)": 9.82, "CCSD(T)": 9.99}, {"member": "e⁻ + SnMe2(OMe)2 → SnMe2(OMe)⁺ + OCH3 + 2 e⁻", "ωB97M-V": 9.95, "PBE0-D3(BJ)": 9.75, "r²SCAN-D4": 9.77, "B2GP-PLYP-D3(BJ)": 9.95, "CCSD(T)": 10.12}, {"member": "e⁻ + SnMe(OMe)3 → SnMe(OMe)2⁺ + OCH3 + 2 e⁻", "ωB97M-V": 10.26, "PBE0-D3(BJ)": 10.06, "r²SCAN-D4": 10.06, "B2GP-PLYP-D3(BJ)": 10.24}, {"member": "e⁻ + Sn(OMe)4 → Sn(OMe)3⁺ + OCH3 + 2 e⁻", "ωB97M-V": 10.67, "PBE0-D3(BJ)": 10.46, "r²SCAN-D4": 10.42, "B2GP-PLYP-D3(BJ)": 10.64, "CCSD(T)": 10.79}], "agreement": {"margin": 0.05, "all methods": {"on_each_member's_sign": {"agree": 4, "disagree": 0}, "on_each_pair's_order": {"agree": 6, "disagree": 0}}, "PBE0-D3(BJ) against ωB97M-V": {"on_each_member's_sign": {"agree": 4, "disagree": 0}, "on_each_pair's_order": {"agree": 6, "disagree": 0}, "mean_difference": -0.195, "mean_absolute_difference_as_percent_of_the_mean_size": 1.9, "mean_absolute_difference_in_changes_between_members_as_percent_of_their_mean_size": 4.0}, "r²SCAN-D4 against ωB97M-V": {"on_each_member's_sign": {"agree": 4, "disagree": 0}, "on_each_pair's_order": {"agree": 6, "disagree": 0}, "mean_difference": -0.185, "mean_absolute_difference_as_percent_of_the_mean_size": 1.8, "mean_absolute_difference_in_changes_between_members_as_percent_of_their_mean_size": 14.6}, "B2GP-PLYP-D3(BJ) against ωB97M-V": {"on_each_member's_sign": {"agree": 4, "disagree": 0}, "on_each_pair's_order": {"agree": 6, "disagree": 0}, "mean_difference": 0.0, "mean_absolute_difference_as_percent_of_the_mean_size": 0.2, "mean_absolute_difference_in_changes_between_members_as_percent_of_their_mean_size": 8.6}, "CCSD(T) against ωB97M-V": {"on_each_member's_sign": {"agree": 3, "disagree": 0}, "on_each_pair's_order": {"agree": 3, "disagree": 0}, "mean_difference": 0.17, "mean_absolute_difference_as_percent_of_the_mean_size": 1.7, "mean_absolute_difference_in_changes_between_members_as_percent_of_their_mean_size": 11.1}}}, {"quantity": "the threshold at 0 K of dissociative attachment, with the electron on what remains, in eV", "methods_and_checks": ["A threshold is the least energy that an electron has to bring for the parts at rest, with no barrier or resonance calculated, and a negative one means that the step gives out energy. Single points in PySCF, in a triple-zeta basis with diffuse functions (quadruple zeta for CCSD(T)), on ωB97X-D3(BJ) structures, with a shared spin–orbit shift and, unless the value is vertical, zero-point energy. A member may never have been made. Each ion has the lowest form that any start reached. Other isomers weren't searched for, and may lie lower. Thresholds of attachment aren't checked against measurements."], "members": [{"member": "e⁻ + SnMe3(OMe) → SnMe3⁻ + OCH3", "ωB97M-V": 1.91, "PBE0-D3(BJ)": 1.83, "r²SCAN-D4": 1.75, "B2GP-PLYP-D3(BJ)": 1.97, "CCSD(T)": 2.0}, {"member": "e⁻ + SnMe2(OMe)2 → SnMe2(OMe)⁻ + OCH3", "ωB97M-V": 1.48, "PBE0-D3(BJ)": 1.4, "r²SCAN-D4": 1.34, "B2GP-PLYP-D3(BJ)": 1.56, "CCSD(T)": 1.61}, {"member": "e⁻ + SnMe(OMe)3 → SnMe(OMe)2⁻ + OCH3", "ωB97M-V": 0.8, "PBE0-D3(BJ)": 0.74, "r²SCAN-D4": 0.66, "B2GP-PLYP-D3(BJ)": 0.89}, {"member": "e⁻ + Sn(OMe)4 → Sn(OMe)3⁻ + OCH3", "ωB97M-V": -0.08, "PBE0-D3(BJ)": -0.13, "r²SCAN-D4": -0.18, "B2GP-PLYP-D3(BJ)": 0.03, "CCSD(T)": 0.12}], "agreement": {"margin": 0.05, "all methods": {"on_each_member's_sign": {"agree": 3, "disagree": 1}, "on_each_pair's_order": {"agree": 6, "disagree": 0}}, "PBE0-D3(BJ) against ωB97M-V": {"on_each_member's_sign": {"agree": 4, "disagree": 0}, "on_each_pair's_order": {"agree": 6, "disagree": 0}, "mean_difference": -0.0675, "mean_absolute_difference_as_percent_of_the_mean_size": 6.3, "mean_absolute_difference_in_changes_between_members_as_percent_of_their_mean_size": 1.7}, "r²SCAN-D4 against ωB97M-V": {"on_each_member's_sign": {"agree": 4, "disagree": 0}, "on_each_pair's_order": {"agree": 6, "disagree": 0}, "mean_difference": -0.135, "mean_absolute_difference_as_percent_of_the_mean_size": 12.6, "mean_absolute_difference_in_changes_between_members_as_percent_of_their_mean_size": 2.7}, "B2GP-PLYP-D3(BJ) against ωB97M-V": {"on_each_member's_sign": {"agree": 3, "disagree": 0, "too_close_to_tell": 1}, "on_each_pair's_order": {"agree": 6, "disagree": 0}, "mean_difference": 0.085, "mean_absolute_difference_as_percent_of_the_mean_size": 8.0, "mean_absolute_difference_in_changes_between_members_as_percent_of_their_mean_size": 2.4}, "CCSD(T) against ωB97M-V": {"on_each_member's_sign": {"agree": 2, "disagree": 1}, "on_each_pair's_order": {"agree": 3, "disagree": 0}, "mean_difference": 0.14, "mean_absolute_difference_as_percent_of_the_mean_size": 12.1, "mean_absolute_difference_in_changes_between_members_as_percent_of_their_mean_size": 5.5}}}]}